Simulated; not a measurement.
{"formula": "Ca2AgGaF8", "space_group": "Cmmm", "property": "large polarons", "method": {"name": "r²SCAN, by Fröhlich's model and Feynman's solution of it, from the band masses, the Born charges and the vibrations at Γ", "program": "dft", "known_error": "In our tests on six simple semiconductors and halides, the electrons' coupling lay within 20% of the value that follows from measurements in five (listed by Devreese, arXiv:cond-mat/0004497) and was half of it in CuCl (whose measured phonon we took from memory), and holes, edges of d or f bands and compounds of Pb, Bi or Po weren't tested."}, "notes": ["Masses are in electron masses, at the polar phonons' energy from each band edge, and α is the Fröhlich coupling. The model leaves out short-range forces, which can trap a carrier whatever its α.", "Here k is in the reciprocal vectors of the cell that is given.", "The remaining notes are on the crystal's structure and ground state.", "r²SCAN puts Cu's and Ag's filled d levels too high, so such a compound's gap is typically 1 to 2 eV too narrow, and can close."], "caution": "Some of these results are doubtful; see the notes after them.", "values": {"electron_frohlich_coupling": 4.89, "electron_polaron_binding_meV": 212, "electron_polaron_mass_m_e": 2.3, "hole_frohlich_coupling": 14.3, "hole_polaron_binding_meV": null, "hole_polaron_mass_m_e": null, "mean_longitudinal_polar_phonon_meV": 40}, "structure": {"cell": {"a": 6.958, "b": 7.041, "c": 7.173}, "sites": [["Ag", "2a", 0, 0, 0], ["Ca", "4l", 0, 0.5, 0.2543], ["Ga", "2d", 0, 0, 0.5], ["F", "4g", 0.3158, 0, 0], ["F", "4h", 0.2787, 0, 0.5], ["F", "8n", 0, 0.1866, 0.3117]], "relaxed_in": "r²SCAN", "starting_structure": "a calculated one from the Alexandria database"}, "ground_state": {"method": "r²SCAN", "program": "dft", "energy_above_hull_meV_per_atom": 51, "magnetic_order": "none"}, "notes_on_the_results": {"notes": ["ε∞ is 2.22 and ε₀ is 7.70, and 1/ε∞ − 1/ε₀, as a mean over directions, is 0.319. The longitudinal polar modes that screen most lie between 13 and 70 meV. One mean stands for them only roughly.", "Electrons, at Γ: the conductivity mass is 0.61, and α uses ⟨√m⟩² = 0.61. Summed over the polar modes, α is 4.89, and with a mean phonon of 40 meV the length √(ħ/2mω) is 12.4 Å. The polaron is bound by 212 meV, and its mass is 2.3.", "Holes, at the zone-boundary point k = (0.5, 0.5, 0.5): the conductivity mass is 3.5, and α uses ⟨√m⟩² = 4.9. Summed over the polar modes, α is 14.29, and with a mean phonon of 39 meV the length √(ħ/2mω) is 4.4 Å. The polaron is bound by 957 meV, and its mass is 9700. With the band's anisotropy, the coupling is taken to add to the polaron's mass as α = 19.91 would in a round band. By direction and band, the masses run from about 1.6 to 46 or more, so one mass stands for them only roughly. The polaron's binding and mass count as no value, since so strongly coupled a carrier may well trap itself and hop, which a large polaron's model doesn't describe.", "The lowest vibration at Γ, at 25 cm⁻¹, is too near zero to tell whether the crystal would distort."]}, "run_times": {"this_property": ["r²SCAN DFPT Γ-point phonons, permittivity and Born charges with their ground state (12 atoms, 72 k-points, further k-points of its own for the field's response): 27 s on 16 vCPUs (Intel Xeon).", "r²SCAN single point with band energies, 2 runs (12 atoms, 72 k-points): 17 s (bands at 56 k-points) and 19 s (bands at 91 k-points) on 4 vCPUs (Intel Xeon).", "Together these used 9.6 vCPU-minutes."]}}